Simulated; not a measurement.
{"formula": "NaBiO3", "space_group": "R-3", "property": "an insulator's quasiparticle gap, with spin–orbit coupling", "method": {"name": "G₀W₀ with spin–orbit coupling, starting from the crystal as relaxed in r²SCAN", "program": "dft", "run_in": "G₀W₀ with spin–orbit coupling", "as_run": ["G₀W₀ from r²SCAN, by the DFT code, on the structure that r²SCAN relaxed in the DFT code, with the screening's full dependence on frequency and without phonons. Each band edge is then moved as spin–orbit coupling moves it in r²SCAN."], "by_quantity": ["band gap, least direct gap: G₀W₀ from r²SCAN, plus r²SCAN's shift by spin–orbit coupling"], "in_general": "One step of many-body perturbation theory corrects the band edges, usually r²SCAN's. With elements beyond Ni, each then moves as spin–orbit coupling moves it in r²SCAN. Excitons and phonons are left out. On 23 heavy-atom crystals it missed measured gaps by 0.2 eV on average and 0.9 at worst, mostly too wide. Beyond those, CsF's was 0.8 too narrow. Copper's filled d levels make gaps about 1 eV too narrow, probably partly because our basis is incomplete. The DFT code calculates the quasiparticle levels, and r²SCAN's with and without the coupling. Our own scripts extrapolate the first in plane waves and k-points, interpolate them onto the crystal's denser bands, and add the coupling's effect.", "caveats": ["No parameter was fitted to measurement, but r²SCAN is G₀W₀'s usual start here because it came nearest to measured gaps in tests, which may have included this crystal."]}, "notes": ["G₀W₀ from r²SCAN, by the DFT code, on the structure that r²SCAN relaxed in the DFT code, with the screening's full dependence on frequency and without phonons. Each band edge is then moved as spin–orbit coupling moves it in r²SCAN."], "caution": "Some of these results are doubtful; see the notes after them.", "values": {"band_gap_by_G₀W₀_plus_r²SCAN's_shift_by_spin–orbit_coupling_in_eV": 3.05, "least_direct_gap_by_G₀W₀_plus_r²SCAN's_shift_by_spin–orbit_coupling_in_eV": 3.2, "excess_of_the_least_direct_gap_over_the_band_gap_by_G₀W₀_plus_r²SCAN's_shift_by_spin–orbit_coupling_in_eV": 0.15}, "structure": {"cell": {"a": 5.586, "c": 15.893}, "sites": [["Na", "6c", 0, 0, 0.1388], ["Bi", "6c", 0, 0, 0.3433], ["O", "18f", 0.0169, 0.3869, 0.9254]], "relaxed_in": "r²SCAN", "starting_structure": "a measured one from the Crystallography Open Database"}, "notes_on_the_results": {"notes": ["Band gap in G₀W₀, with spin–orbit coupling: 3.05 eV, indirect, from a point near k = (0.53, −0.36, 0.22) to Γ. The least direct gap is 3.20 eV, at Γ. Here k is in the reciprocal axes of the conventional cell. Without the coupling the band gap is 3.02 eV. The steps and the error that follow are of that gap.", "In r²SCAN, G₀W₀'s two edge states lie 1.72 eV apart. With bare exact exchange in place of r²SCAN's exchange and correlation they would lie 9.5 eV apart, so screening takes back 6.5 eV. The quasiparticles' weights Z are 0.71 at the top and 0.78 at the bottom.", "Convergence: 50 k-points, with the screening and the empty bands cut off at 100 eV, give an unconverged 2.87 eV. Extrapolating the mesh, from 16 and 50 points, changes that by +0.01 eV. Extrapolating the basis, by runs with harder PAW files and cutoffs of up to 260 eV on a coarser mesh, and by a remainder that is fitted to higher cutoffs in small cells, changes it by +0.14 eV. An edge lies between the mesh's points, where the correction is interpolated. The numerical error is about ±0.06 eV, mostly from the basis."], "on_the_method": {"caveats": ["An edge lies between the mesh's points, where the correction is interpolated. The numerical error is about ±0.06 eV, mostly from the basis."], "uncertainty_of_the_calculation": {"band gap": "0.06 eV"}}}, "run_times": {"this_calculation": ["G₀W₀@r²SCAN quasiparticle energies with their ground state, 6 runs (10 atoms): from 6 s (4 k-points, 367 bands, 100 eV screening cutoff) to 22 s (4 k-points, 1,413 bands, 260 eV screening cutoff) on 4 vCPUs (Intel Xeon), summing to 80 s.", "r²SCAN single point with band energies, 2 runs (10 atoms, 4×4×4 k-mesh): 4 s (bands at 8 k-points) and 5 s (bands at 2 k-points) on 4 vCPUs (Intel Xeon).", "r²SCAN+SOC single point with band energies (10 atoms, 4×4×4 k-mesh, with a search for the band edges over many further k-points): 14 s on 16 vCPUs (AMD EPYC).", "Together these used 9.7 vCPU-minutes."]}}